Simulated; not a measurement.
{"formula": "Ba6Te5S", "space_group": "C2/m", "property": "lattice thermal conductivity", "of": {"temperature_K": 600}, "method": {"name": "the phonons' Boltzmann equation with three-phonon, four-phonon and isotope scattering, and wave-like tunnelling between branches, on forces from r²SCAN+rVV10", "program": "The DFT code, phono3py 4.13 and FourPhonon 1.3, with our own scripts for the force constants", "known_error": "In our test of r²SCAN near 300 K on 7 crystals with such strongly damped phonons, it was typically a factor of 1.4 from the measured value, and mostly too low."}, "notes": ["Te and S are ordered here on sites with like surroundings, over which a real sample may mix them at random. The conductivity is the ordered model's. Scattering by disorder is left out, so the disordered alloy's may be several times lower, above all where it mixes unlike masses.", "The conductivity is a mean over directions, for the perfect lattice as it is at 0 K, whether or not that survives to this temperature.", "The force constants were fitted to the forces in 118 randomly displaced supercells, with Born charges found by perturbation theory with r²SCAN.", "The strongest bonds set the cubic forces' share, which says little of a loosely held atom.", "The carriers' medians are weighted by the heat that each mode carries, and that of the free path needn't be the product of the other two. These medians follow whichever modes still carry the heat, so more scattering can raise them.", "Branches are counted from the lowest at each wavevector.", "The phonons' mesh has 810 wavevectors, and a listed mode's share of the heat is that of all its equivalent wavevectors together. The modes nearest Γ also stand for the longer waves that the mesh misses, so their shares, and those of the lowest frequencies, depend on the mesh. The four-phonon rates are sampled at random, so the lifetime and share of a mode that is scattered mostly that way can be far off.", "Tunnelling between branches is in the conductivity, and is left out of the shares of the heat and of the medians.", "An element's sites are numbered in the order in which the structure lists them.", "Wavevectors q are in the reciprocal axes of the conventional cell. After ≡ comes the shortest equivalent one.", "The values leave out spin–orbit coupling.", "The remaining notes are on the crystal's structure and ground state.", "The gap in r²SCAN+rVV10 is typically 20 to 30% too narrow, by our tests.", "With spin–orbit coupling a gap in r²SCAN+rVV10 is usually too narrow, so it needn't be nearer the real one than the gap without."], "caution": "Some of these results are doubtful; see the notes after them.", "structure": {"cell": {"a": 8.474, "b": 14.668, "c": 8.464, "beta": 109.52}, "sites": [["Ba", "4i", 0.263, 0, 0.7421], ["Ba", "8j", 0.2398, 0.3408, 0.7417], ["Te", "2a", 0, 0, 0], ["Te", "4g", 0, 0.3294, 0], ["Te", "4h", 0, 0.1662, 0.5], ["S", "2d", 0, 0.5, 0.5]], "relaxed_in": "r²SCAN+rVV10", "starting_structure": "a calculated one from the Alexandria database"}, "values": {"conductivity_W_per_m_K": 1.6, "conductivity_by_axis_W_per_m_K": {"a": 1.7, "b": 1.5, "c": 1.7}, "principal_conductivities_W_per_m_K": [1.5, 1.6, 1.8], "isotopically_pure_conductivity_W_per_m_K": 1.6, "conductivity_in_100_nm_grains_W_per_m_K": 1.3, "conductivity_by_axis_within_one_100_nm_grain_W_per_m_K": {"a": 1.4, "b": 1.2, "c": 1.3}, "frequency_below_which_heat_is_carried_in_100_nm_grains_cm-1": {"50%": 40, "90%": 80}, "percent_of_heat_by_the_lowest_three_branches_in_100_nm_grains": 61, "lattice_thermal_diffusivity_mm2_per_s": 1.6, "isochoric_heat_capacity_MJ_per_m3_K": 1.0, "heat_carriers": {"median_free_path_nm": 18, "median_speed_km_per_s": 1.6, "median_lifetime_ps": 8.8, "percent_of_heat_capacity_that_carries_half_the_heat": 2.3}, "frequency_below_which_heat_is_carried_cm-1": {"50%": 34, "90%": 73}, "percent_of_heat_by_frequency_cm-1": {"0 to 10": 6, "10 to 20": 18, "20 to 30": 19, "30 to 40": 19, "40 to 50": 13, "50 to 60": 8, "60 to 70": 7, "70 to 80": 4, "80 to 90": 4, "over 90": 4}, "percent_of_heat_by_branch": {"1": 34, "2": 20, "3": 16, "4": 3, "5": 3, "6": 3, "7 to 36": 22}, "modes_that_carry_the_most_heat": [{"branch": 1, "at": "q = (0, 1/5, 0)", "equivalent_wavevectors": 2, "frequency_cm-1": 7, "speed_km_per_s": 1.6, "lifetime_ps": 330, "percent_of_heat": 2.4}, {"branch": 2, "at": "q = (1/9, 0, −1/9)", "equivalent_wavevectors": 2, "frequency_cm-1": 9, "speed_km_per_s": 1.6, "lifetime_ps": 250, "percent_of_heat": 1.7}, {"branch": 1, "at": "q = (1/9, 0, −1/9)", "equivalent_wavevectors": 2, "frequency_cm-1": 9, "speed_km_per_s": 1.6, "lifetime_ps": 240, "percent_of_heat": 1.7}, {"branch": 1, "at": "q = (1/9, 1/5, 0)", "equivalent_wavevectors": 4, "frequency_cm-1": 10, "speed_km_per_s": 1.7, "lifetime_ps": 120, "percent_of_heat": 1.7}, {"branch": 1, "at": "q = (0, 1/5, 1/9)", "equivalent_wavevectors": 4, "frequency_cm-1": 10, "speed_km_per_s": 1.7, "lifetime_ps": 120, "percent_of_heat": 1.6}, {"branch": 3, "at": "q = (1/9, 0, 0)", "equivalent_wavevectors": 2, "frequency_cm-1": 15, "speed_km_per_s": 3.1, "lifetime_ps": 60, "percent_of_heat": 1.6}, {"branch": 3, "at": "q = (0, 0, 1/9)", "equivalent_wavevectors": 2, "frequency_cm-1": 15, "speed_km_per_s": 3.2, "lifetime_ps": 59, "percent_of_heat": 1.6}, {"branch": 1, "at": "q = (1/9, 1/5, 1/9)", "equivalent_wavevectors": 4, "frequency_cm-1": 14, "speed_km_per_s": 1.5, "lifetime_ps": 110, "percent_of_heat": 1.0}], "heat_capacity_weighted_anharmonic_linewidth_percent_of_frequency": 4.5, "that_linewidth_without_four_phonon_scattering_percent": 2.7, "cubic_forces_at_classical_thermal_displacements_percent_of_harmonic": 28, "four_phonon_percent_of_heat_carrying_phonons_scattering": 17, "tunnelling_percent_of_conductivity": 17}, "ground_state": {"method": "r²SCAN+rVV10", "program": "dft", "energy_above_hull_meV_per_atom": 23, "magnetic_order": "none"}, "notes_on_the_results": {"notes": ["The direction of the lowest principal value lies along b.", "The conductivity would be 23% higher without four-phonon scattering, and unchanged in the relaxation-time approximation.", "Our own correction for the longest sound waves, which phono3py's mesh samples poorly, gives 7% of the conductivity.", "The grains' walls are taken to scatter every phonon. The conductivity in grains includes 0.27 W/(m K) of tunnelling, which was calculated again with the walls' scattering added to the modes' widths. The values by axis within one grain include tunnelling.", "Tunnelling isn't calculated again for the mean values without four-phonon scattering and with one isotope of each element, but is held at 0.27 W/(m K).", "By the fitted force constants, the lowest optical mode at Γ is 54 cm⁻¹, with 71% of its kinetic energy on Ba (66% on Ba2) and 29% on Te (22% on Te2); and the lowest mode of the waves that double the cell, at the zone-boundary point q = (1, 0, 0) ≡ (0, 1, 0), is 34 cm⁻¹, with 50% of its kinetic energy on Te (25% on Te3 and 25% on Te2) and 50% on Ba (50% on Ba2). Under 40 cm⁻¹ the fit can be off by tens of cm⁻¹, and can hide a weak instability. A mode can be low because its atoms are heavy, so these shares needn't show which atom is held most loosely.", "At 600 K its phonons are strongly damped. Heat then also shifts their frequencies, which is left out, and can change the value by a third or more.", "A separate calculation of its harmonic spectrum, by frozen waves, found no imaginary mode at its own wavevectors."]}, "run_times": {"this_property": ["Drawing of randomly displaced supercells: 1 s on 4 vCPUs (AMD EPYC).", "r²SCAN+rVV10 single point, 122 runs: from 8 s (36 atoms, 4 k-points) to 51 s (60 atoms, 12 k-points) on 16 vCPUs (AMD EPYC), summing to 33 min.", "r²SCAN DFPT permittivity and Born charges with their ground state (12 atoms, 36 k-points, further k-points of its own for the field's response): 52 s on 16 vCPUs (AMD EPYC).", "phono3py and FourPhonon, phonon Boltzmann transport with three-phonon scattering and randomly sampled four-phonon processes, after a fit of force constants to given forces (12 atoms, 810 three-phonon q-points): 5.8 min on 16 vCPUs (Intel Xeon).", "Together these used 10 vCPU-hours."]}}